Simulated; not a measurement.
{"formula": "Ba2ScNbO6", "space_group": "Fm-3m", "property": "relaxed structure and formation energy", "method": {"name": "r²SCAN", "program": "dft", "known_error": "On oxides and halides in our tests, it missed measured formation enthalpies by 0.07 eV per atom and volumes by 1% on average. Its competing phases and elements may have used any of our builds. Put on one zero, their energies agreed within 0.13 meV per atom in nine of ten, but about one magnetic run in fifty ended in another state."}, "notes": ["A learned potential took the relaxation's first steps, and DFT finished it. No distortion of lower symmetry was looked for, except any that an order of spins or orbitals brings, so the crystal may be unstable against one.", "The hull is built from a list of measured and predicted phases of these elements, in the same method. Most of those were relaxed by a learned potential and then loosely by DFT, which in a few left the potential's cell as it was.", "In our tests the cohesive energies of 22 transition metals missed by 0.4 eV per atom on average, and a compound carries its elements' errors in proportion.", "The formation energy is relative to bcc Ba, hcp Sc (ferromagnetic in r²SCAN, unlike the real metal; the moments lower that metal by about 40 meV per Sc atom), bcc Nb and O₂ molecules.", "Our list of phases has no other structure of this formula, so none was compared.", "The relaxed crystal is itself among the listed phases, one from the Materials Project.", "In a wide-gap oxide of Ti, V, Nb, Ta, Mo or W, the gap in r²SCAN is typically 0 to 15% below the measured edge of absorption, by our tests."], "structure": {"cell": {"a": 8.238}, "sites": [["Ba", "8c", 0.25, 0.25, 0.25], ["Sc", "4a", 0, 0, 0], ["Nb", "4b", 0.5, 0.5, 0.5], ["O", "24e", 0.2571, 0, 0]], "relaxed_in": "r²SCAN", "before_relaxation": {"source": "a calculated one from the Materials Project", "space_group": "Fm-3m", "cell": {"a": 8.288}, "sites": [["Ba", "8c", 0.25, 0.25, 0.25], ["Sc", "4a", 0, 0, 0], ["Nb", "4b", 0.5, 0.5, 0.5], ["O", "24e", 0.2562, 0, 0]]}}, "values": {"formation_energy_eV_per_atom": -3.423, "energy_above_hull_meV_per_atom": 0, "cohesive_energy_eV_per_atom": 6.58, "band_gap_eV": 3.22, "gap_is_direct": true, "least_direct_gap_eV": 3.22, "density_g_per_cm3": 6.04, "volume_Å3_per_atom": 13.98, "magnetic_order": "none", "dimensions_of_bonding": 3, "is_polar": false, "nearest_neighbours_Å": {"Nb–O": 2.0, "Sc–O": 2.12, "Ba–O": 2.91}, "neighbours": {"Ba": "12 O at 2.91 Å [BaO₁₂ cuboctahedron]", "Sc": "6 O at 2.12 Å [ScO₆ octahedron]", "Nb": "6 O at 2.00 Å [NbO₆ octahedron]", "O": "1 Nb at 2.00 Å, 1 Sc at 2.12 Å (Nb–O–Sc 180°) and 4 Ba at 2.91 Å"}, "shortest_distances_of_other_pairs_Å": {"Ba–Sc": 3.57, "Ba–Nb": 3.57}, "lowest_mixture_of_other_formulas": [{"formula": "Ba5Nb4O15", "space_group": "P-3m1", "share_of_atoms": 0.6, "formation_energy_eV_per_atom": -3.21, "structure_is_from": "the Materials Project"}, {"formula": "Ba3Sc4O9", "space_group": "R-3", "share_of_atoms": 0.4, "formation_energy_eV_per_atom": -3.522, "structure_is_by_analogy": true}], "energy_above_that_mixture_meV_per_atom": -88}, "notes_on_the_results": {"notes": ["Through its 12 O, Ba shares faces with 6 Ba, 4 Sc and 4 Nb, and corners with 12 Ba. Through its 6 O, Sc shares faces with 8 Ba, and corners with 6 Nb. Through its 6 O, Nb shares faces with 8 Ba, and corners with 6 Sc.", "No moments survive from a start with parallel spins.", "The band gap is direct, at Γ."]}, "run_times": {"relaxation_and_ground_state": ["r²SCAN single point, 2 runs (10 atoms): 5 s (4×4×4 k-mesh, spin-polarised) and 10 s (7×7×7 k-mesh) on 4 vCPUs (AMD EPYC).", "r²SCAN relaxation (10 atoms, 4×4×4 k-mesh, 3 steps): 8 s on 4 vCPUs (AMD EPYC).", "r²SCAN single point with band energies, 2 runs (10 atoms, 4×4×4 k-mesh): 3 s (bands at 2 k-points) and 6 s (bands at 32 k-points) on 4 vCPUs (AMD EPYC).", "Together these used 2.1 vCPU-minutes."]}}